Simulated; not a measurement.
{"formula": "C22H18N4O4", "space_group": "P-1", "property": "band gap under pressure", "method": {"name": "r²SCAN+rVV10, from cells of slightly less and more volume with the shape and atoms relaxed, at 0 K", "program": "dft", "known_error": "In our tests of r²SCAN on nine mostly stiff crystals without moments, the gap's dE/d ln V was on average 1.0 eV from the measured one and its dE/dP 7 meV per GPa, though a soft crystal's error per GPa can be many times that."}, "notes": ["Its molecules, chains or layers are only weakly bound to one another, so the modulus, and any slope per GPa, is rough."], "caution": "Some of these results are doubtful; see the notes after them.", "values": {"gap_slope_with_pressure_meV_per_GPa": 37.5, "gap_slope_with_log_volume_eV": -0.6, "least_direct_gap_slope_with_log_volume_eV": -0.73, "hydrostatic_bulk_modulus_GPa": 15.9}, "structure": {"cell": {"a": 6.863, "b": 7.691, "c": 8.407, "alpha": 74.02, "beta": 86.19, "gamma": 88.19}, "sites": [["C", "2i", 0.0373, 0.0617, 0.3762], ["C", "2i", 0.0733, 0.1003, 0.5338], ["C", "2i", 0.2024, 0.549, 0.2561], ["C", "2i", 0.2526, 0.7298, 0.2248], ["C", "2i", 0.2706, 0.555, 0.9749], ["C", "2i", 0.2739, 0.4625, 0.8489], ["C", "2i", 0.3136, 0.8236, 0.0666], ["C", "2i", 0.3282, 0.7389, 0.9371], ["C", "2i", 0.3422, 0.5596, 0.6898], ["C", "2i", 0.3973, 0.8291, 0.775], ["C", "2i", 0.404, 0.7385, 0.6547], ["H", "2i", 0.1563, 0.4632, 0.3778], ["H", "2i", 0.145, 0.2256, 0.9887], ["H", "2i", 0.168, 0.3309, 0.1705], ["H", "2i", 0.1934, 0.2426, 0.7806], ["H", "2i", 0.2402, 0.7932, 0.3248], ["H", "2i", 0.3483, 0.9657, 0.0384], ["H", "2i", 0.3474, 0.4906, 0.5931], ["H", "2i", 0.44, 0.9692, 0.7475], ["H", "2i", 0.4616, 0.805, 0.5302], ["O", "2i", 0.0836, 0.134, 0.2262], ["O", "2i", 0.1604, 0.2206, 0.5732], ["N", "2i", 0.2104, 0.4692, 0.1346], ["N", "2i", 0.2201, 0.2871, 0.8813]], "relaxed_in": "r²SCAN+rVV10", "starting_structure": "a measured one from the Crystallography Open Database"}, "ground_state": {"method": "r²SCAN+rVV10", "program": "dft", "energy_above_hull_meV_per_atom": 213, "band_gap_eV": 1.37, "magnetic_order": "none"}, "notes_on_the_results": {"notes": ["With 2% less and more volume (steps of 0.02 in ln V), and the shape and atoms relaxed, the pressure changes by +0.35 and −0.29 GPa, which is a bulk modulus of 15.9 GPa. Each 1% of volume changes a by 0.61%, b by 0.27% and c by 0.11%, and the angles too.", "The r²SCAN+rVV10 gap changes by +13 meV when squeezed and by −11 meV when stretched, so dE/d ln V is −0.60 eV and dE/dP is 37.5 meV per GPa.", "The least direct gap changes by +16 meV when squeezed and by −13 meV when stretched, so its dE/d ln V is −0.73 eV and its dE/dP is 45.9 meV per GPa.", "A slope of under 1 eV in the volume is within the method's error, so even its sign is unsure.", "The remaining notes are on the crystal's structure and ground state.", "Its volume ends 6% smaller than in the measured structure from which it began. The calculation leaves out thermal and zero-point expansion.", "In our tests on crystals of molecules, so narrow a gap in r²SCAN+rVV10 was typically 25 to 40% narrower than HSE06's, which may itself be too narrow."]}, "run_times": {"this_property": ["r²SCAN+rVV10 relaxation in a fixed cell, 11 runs (48 atoms, 96 k-points): from 11 s (1 step) to 2.1 min (7 steps) on 16 vCPUs, summing to 12 min.", "r²SCAN+rVV10 single point with band energies, 3 runs (48 atoms, 24 k-points): from 11 s (bands at 46 k-points) to 16 s (bands at 54 k-points) on 16 vCPUs (Intel Xeon), summing to 43 s.", "Together these used 3.5 vCPU-hours."]}}